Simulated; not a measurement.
{"molecule": "MgEt(OH)", "what": "The cross section and rate for the ionisation of ethyl(hydroxo)magnesium by electrons, with its polarisability, in the gas", "formula": "C2H6MgO", "ligands": {"Et": "ethyl", "OH": "hydroxo"}, "about": "Each species is calculated as one molecule in vacuum, in its lowest form found. Molecules are chosen to fill series, and some have never been made.", "series": ["The ions of Mg(OH)X, in the gas", "The ions of MgEtX, in the gas", "The ions of MgEt₂₋ₙ(OH)ₙ, in the gas"], "method": {"structure": "The lowest form found of the neutral, a singlet, from starts that the learned potential OrbMol-v2 proposed. It was relaxed in ωB97X-D3(BJ), in PySCF.", "cross_section": "The binary-encounter-Bethe (BEB) model of Kim and Rudd (Phys. Rev. A 50, 3954), a formula with no fitted constant, on the binding and kinetic energies of Hartree–Fock orbitals from PySCF 2.15.1. Those are in def2-TZVP. The level with the largest share (98%) of the orbital that ωB97X-D3(BJ)'s ion lacks is moved to ωB97M-V's vertical ionisation energy, as is any that lies above that, and the others keep Hartree–Fock's energies, which are often too deep. The rates depend strongly on those levels, so they're rougher than the peak. It's the total over all the ions that a collision gives, but leaves out excitation followed by autoionisation. Orbitals of like energies are listed together. Atoms beyond Ne have that basis uncontracted, and SBKJC core potentials, after Huo and Kim (Chem. Phys. Lett. 319, 576). Ionisation from those cores is left out.", "on_G₀W₀'s_levels": "The same sum, on ωB97X-D3(BJ)'s orbitals in that basis, with their binding energies from PySCF's G₀W₀ (density-fitted, by analytic continuation), and with no level moved. Each estimates a band of the photoelectron spectrum, without spin–orbit coupling, though beyond about 20 eV a real band often breaks up into satellites. Levels that DFT puts deeper than 40 eV only keep DFT's energies, and are marked so. A level's make-up is Löwdin's, in the free atoms' orbitals.", "dipole_and_polarisability": "ωB97M-V without its VV10 term, in PySCF, with all electrons in x2c-TZVPPall and diffuse functions. The polarisability is the electronic part alone, from the dipole in small static fields."}, "checks_against_measurements": ["On 13 measured peak cross sections of main-group molecules (etchants, CO2 and halides of Si, Ga, Ge and Sn), BEB on Hartree–Fock's levels is off by a mean of 1.54 Å² (20.6%), and it misses the limits that were set beforehand (20% in values, 50% in their differences, and 85% of those with the right sign). Its mean signed error is -9.8%, and its largest is 3.71 Å². Its differences between related molecules are 38% off, and 10 of the 11 that are clearly not zero have the right sign. On those 13, BEB on G₀W₀'s levels is off by 22.7%, and misses the limits too. On 7 more (alcohols, oxides of nitrogen and C2H2), which are too few to judge, the two are off by 12.5% and 20.6%, or 16.1% and 19.5% with a rough value for SiMe4.", "The rates, and the cross sections away from the peak, aren't checked.", "On 240 measured photoelectron bands up to 20 eV, of 50 small closed-shell molecules with no metal (matched in order), G₀W₀ is off by a mean of 0.24 eV (1.6%) and at most 1.0 eV, which passes the limit of 3% that was set beforehand. On 58 measured first bands of closed shells, many with heavy atoms, G₀W₀ is off by a mean of 0.15 eV (1.3%) and at most 0.5 eV, which passes the limit of 3% that was set beforehand. Radicals' aren't checked.", "On 16 measured polarisabilities (of hydrides, halides, three metallocenes and OsO4), ωB97M-V is off by a mean of 0.31 Å³ (3.6%), which passes the limit of 6% that was set beforehand, as do its trends. It had no case like this one, so this counts as unchecked."], "vertical_ionisation_energy_eV": {"ωB97M-V": 9.05, "PBE0-D3(BJ)": 8.88, "r²SCAN-D4": 8.64, "B2GP-PLYP-D3(BJ)": 8.96, "CCSD(T)": 9.03}, "Hartree–Fock_orbitals_[binding_eV,kinetic_eV,electrons]": [[9.4, 25.3, 2, "moved to the ionisation energy"], [12.0, 55.4, 4], [12.7, 27.3, 2], [13.2, 31.4, 2], [15.1, 24.8, 2], [15.7, 23.8, 2], [17.1, 50.2, 2], [21.9, 32.8, 2], [26.8, 34.0, 2], [33.6, 72.7, 2], [304.6, 435.9, 4], [557.3, 794.4, 2]], "BEB_cross_section_Å²": {"10 eV": 0.184, "12 eV": 0.578, "15 eV": 1.75, "20 eV": 4.12, "30 eV": 7.35, "50 eV": 9.88, "70 eV": 10.4, "100 eV": 10.0, "200 eV": 7.87, "500 eV": 4.59, "1000 eV": 2.78}, "its_peak": {"eV": 72, "Å²": 10.4}, "BEB_rate_coefficient_for_Maxwellian_electrons_m³_per_s": {"kT = 2 eV": {"value": 3.4e-16, "with_the_methods'_highest_and_lowest_ionisation_energies": [3.4e-16, 4.2e-16]}, "kT = 3 eV": {"value": 2.5e-15, "with_the_methods'_highest_and_lowest_ionisation_energies": [2.5e-15, 2.8e-15]}, "kT = 5 eV": {"value": 1.5e-14, "with_the_methods'_highest_and_lowest_ionisation_energies": [1.5e-14, 1.6e-14]}, "kT = 10 eV": {"value": 7.5e-14, "with_the_methods'_highest_and_lowest_ionisation_energies": [7.5e-14, 7.8e-14]}}, "on_G₀W₀'s_levels": {"G₀W₀_levels_[binding_eV,kinetic_eV,electrons,make-up]": [[9.1, 26.1, 2, "72% C 2p"], [10.8, 55.9, 4, "98% O 2p"], [12.2, 27.9, 2, "51% C 2p, 47% H 1s"], [12.5, 32.0, 2, "77% C 2p, 20% H 1s"], [14.3, 25.4, 2, "66% C 2p, 29% H 1s"], [14.8, 24.2, 2, "64% C 2p, 32% H 1s"], [16.0, 51.2, 2, "75% O 2p"], [19.6, 33.7, 2, "39% C 2s, 37% H 1s"], [23.5, 34.9, 2, "61% C 2s, 31% H 1s"], [29.1, 73.4, 2, "78% O 2s"], [278.7, 435.5, 4, "99% C 1s", "DFT's"], [521.0, 793.9, 2, "100% O 1s", "DFT's"]], "BEB_cross_section_Å²": {"10 eV": 0.165, "12 eV": 0.734, "15 eV": 2.19, "20 eV": 4.84, "30 eV": 8.36, "50 eV": 11.0, "70 eV": 11.4, "100 eV": 11.0, "200 eV": 8.59, "500 eV": 4.99, "1000 eV": 3.01}, "its_peak": {"eV": 70, "Å²": 11.4}, "BEB_rate_coefficient_for_Maxwellian_electrons_m³_per_s": {"kT = 2 eV": 4e-16, "kT = 3 eV": 3e-15, "kT = 5 eV": 1.8e-14, "kT = 10 eV": 8.6e-14}, "agreement": "Its first level, at 9.12 eV, is 1% above ωB97M-V's vertical ionisation energy. Its peak is 11% above that on Hartree–Fock's levels, and its rate at kT = 3 eV is 19% above theirs."}, "in_ωB97M-V": {"dipole_moment_D": 0.11, "mean_polarisability_Å³": 8.29}, "atoms_in_ωB97X-D3(BJ)_Å": "Mg 0.000 0.000 0.000; C 0.787 -2.664 1.332; C 0.463 -1.193 1.647; H -0.050 -3.170 0.838; H 1.020 -3.244 2.233; H 1.650 -2.757 0.664; H 1.308 -0.740 2.180; H -0.375 -1.149 2.355; O -0.399 1.017 -1.395; H -0.597 1.550 -2.153", "run_times": ["ωB97X-D3(BJ) relaxations of a neutral species, with its vibrations, and its single points in four functionals and with spin–orbit coupling, and its ions at that structure, its Hartree–Fock orbitals and its dipole in small fields, in PySCF (10 atoms): 393 s on 4 vCPUs (AMD EPYC).", "ωB97X-D3(BJ) single points of a neutral and its cation, with the neutral's Hartree–Fock orbitals and G0W0 levels, in PySCF (10 atoms): 19 s on 4 vCPUs (Intel Xeon)."]}